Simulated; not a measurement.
{"formula": "Nb2P4O15", "space_group": "P2_1", "property": "point defect", "of": {"defect": "N on O's site", "site": ["O", "2a", 0.4818, 0.7692, 0.7213]}, "method": {"name": "r²SCAN supercell at one k-point, searched from several starting structures in PBEsol, relaxed in VASP, given its energies by single points in our DFT code, corrected for its size, and set against HSE06's band edges", "program": "VASP 6.6.1 for the supercells' structures, with our DFT code for their energies, our DFT code for the band edges and the permittivity, our DFT code for the search for higher spins, and pydefect 0.10.1 for the correction", "known_error": "Twenty-four acceptors' levels were 0.26 eV from measured ones on average, and mostly too deep; formation energies were 0.5 eV off for Schottky and Frenkel pairs, nearly all in halides, and a like calculation of neutral oxygen vacancies was 0.8 eV off. All those tests but the oxygen vacancies' had VASP's energies for the supercells, and not our DFT code's. For those energies the cells weren't relaxed again in our DFT code, which would usually change the energies only slightly. A capture's relaxation and emission peak are more sensitive to that."}, "notes": ["Charges from +3 to −1 were calculated, in a supercell of 84 atoms whose images lie 10.7 Å apart. There, at one mean-value k-point, away from Γ, VASP relaxed 17 defect structures with PBEsol, and then, with r²SCAN, the best at each charge that the defect held. A relaxation stops, often at its first step in the second functional, once it is predicted to gain under 4 meV more in the first or 8 meV in the second, and that gain is counted. One that runs out of steps may have up to 50 meV left. The size correction (after Kumagai and Oba) uses a static permittivity of 6.6 to 8.3 by axis. Of three sites it is on the one that is lowest at a charge of −1, by 0.80 and 1.78 eV in PBEsol. Its other charges were started only there, and on another site its levels may differ. Of the 30 sites that O has, only three were calculated.", "The remaining notes are on the crystal's structure and ground state.", "In a wide-gap oxide of Ti, V, Nb, Ta, Mo or W, the gap in r²SCAN is typically 0 to 15% below the measured edge of absorption, by our tests."], "structure": {"cell": {"a": 8.435, "b": 6.649, "c": 10.951, "beta": 105.79}, "sites": [["Nb", "2a", 0.1961, 0, 0.4017], ["Nb", "2a", 0.2158, 0.9766, 0.8975], ["P", "2a", 0.1732, 0.6731, 0.1432], ["P", "2a", 0.1901, 0.2971, 0.6577], ["P", "2a", 0.413, 0.6149, 0.6113], ["P", "2a", 0.4163, 0.3512, 0.1456], ["O", "2a", 0.0153, 0.5566, 0.094], ["O", "2a", 0.0355, 0.4152, 0.5983], ["O", "2a", 0.1606, 0.2149, 0.3159], ["O", "2a", 0.1707, 0.809, 0.7769], ["O", "2a", 0.1735, 0.809, 0.2534], ["O", "2a", 0.1993, 0.2271, 0.7909], ["O", "2a", 0.2193, 0.1273, 0.5739], ["O", "2a", 0.2218, 0.7826, 0.0376], ["O", "2a", 0.2815, 0.7108, 0.5113], ["O", "2a", 0.3089, 0.1986, 0.0661], ["O", "2a", 0.319, 0.5193, 0.1975], ["O", "2a", 0.3451, 0.4425, 0.6823], ["O", "2a", 0.4463, 0.0215, 0.4294], ["O", "2a", 0.464, 0.957, 0.9143], ["O", "2a", 0.4818, 0.7692, 0.7213]], "relaxed_in": "r²SCAN", "starting_structure": "a calculated one from the Materials Project"}, "values": {"host_band_gap_eV": 5.34, "stable_charges": null, "transition_levels": [{"charges": "+3/+2", "above_valence_band_eV": null, "below_conduction_band_eV": null}, {"charges": "+2/+1", "above_valence_band_eV": null, "below_conduction_band_eV": null}, {"charges": "+1/-1", "above_valence_band_eV": 2.65, "below_conduction_band_eV": 2.69}], "formation_energy_with_fermi_level_at_valence_band_top_eV": {"+3": null, "+2": null, "+1": null, "0": 3.08, "-1": 5.48}, "formation_energy_with_fermi_level_in_mid_gap_eV": null, "growth_for_these_energies": {"favours_the_defect": "most", "chemical_potentials_from_elements_at_0_K_eV": {"N": -1.03, "O": -2.53}, "in_equilibrium_with": ["the phases into which the crystal would decompose, in its place", "N₂ gas at 1000 K and 1 bar", "solid P₂O₅ from the Materials Project", "solid Nb₅O₂(PO₄)₇", "solid Nb₂(PO₄)₃ from the Materials Project"]}, "unpaired_electrons": {"+3": null, "+2": null, "+1": null, "-1": 0}, "capture_of_a_carrier": {"charge_before": 0, "captures": "electron", "zero_phonon_line_eV": 2.94, "relaxation_energy_eV": 1.32, "mean_phonon_energy_meV": 92, "huang_rhys_factor": null, "classical_barrier_to_nonradiative_capture_eV": 0.5, "emission_peak_if_radiative_eV": 1.62, "emission_width_at_300_K_eV": 0.84}}, "ground_state": {"method": "r²SCAN", "program": "our DFT code", "energy_above_hull_meV_per_atom": 15, "magnetic_order": "none"}, "notes_on_the_results": {"notes": ["Aligned by the mean electrostatic potential, HSE06's valence-band top lies 0.81 eV below r²SCAN's, and its conduction-band bottom 0.46 eV above r²SCAN's, whose gap is 4.08 eV with the supercell's settings. Unless it is said below, a deep level stays put while those edges move, so its depth changes by that edge's shift.", "The formation energies and levels are from single points in our DFT code with r²SCAN, at the same k-point, on the structures that VASP relaxed: the perfect cell's and the defect's at charges of +3, +2, +1, 0 and −1. The elements' energies are our DFT code's too, as the chemical potentials are. The structures, the spins, the orbitals that decide which states count and the relaxation that follows a capture are VASP's. So are r²SCAN's own gap and band edges above, and the energy by which the perfect crystal traps a carrier, which therefore compares only roughly with the energies here.", "The level (+1/−1) takes more than one electron at once (negative U), and there the charge 0 lies 0.25 eV higher.", "At a charge of −1, it has 2 P at 1.53 Å, where O had 2 P at 1.57 Å. At a charge of +1, it has 1 O at 1.40 Å and 2 P at 1.69 Å, where O had 2 P at 1.57 Å, and lies 0.8 Å off the site, and 2 O atoms have moved 0.7 to 0.8 Å towards the defect's site. At a charge of +2, with one unpaired electron and 84% of the atoms' spin on one N and one O, it has 1 O at 1.32 Å and 1 P at 1.77 Å, where O had 2 P at 1.57 Å (of which 1 P is now 1.78 Å away), and lies 0.8 Å off the site, and 2 O atoms have moved 0.7 to 0.8 Å towards the defect's site. At a charge of +3, with two unpaired electrons and 72% of the atoms' spin on two O and one N, it has 1 O at 1.31 Å and 1 P at 1.77 Å, where O had 2 P at 1.57 Å (of which 1 P is now 1.77 Å away), and lies 0.9 Å off the site, and 2 O atoms have moved 0.8 to 0.9 Å towards the defect's site.", "These energies put the crystal 15 meV per atom above its competing phases of other formulas, which is within the functional's error, so it is taken as level with them, which narrows the chemical potentials' range or fixes them.", "Where a closed shell's last filled and first empty orbitals lay close in energy and were at least partly localised, our DFT code relaxed it in r²SCAN both without spin and as a triplet. For the charge of +3, where they lay 0.49 eV apart, the triplet was then relaxed in VASP too, and there it lies 0.41 eV lower than the closed shell, and so takes its place. No state with opposed spins and no net moment was sought.", "At a charge of 0 the defect can capture an electron from the conduction-band bottom, which frees 2.94 eV. The atoms then move, by 4.5 amu^½ Å in mass-weighted distance, and give 1.32 eV to phonons, so the emission peaks at 1.62 eV. Of that relaxation, 0.41 eV is the correction for the cell's size, mostly for the ions' polarisation beyond it. The motion and its forces are only those within the cell. By the forces that set off that motion, the phonons' mean energy is 92 meV, and so the Huang–Rhys factor is 14. That makes the band 0.82 eV wide at half its height in the cold, and 0.84 eV at 300 K. The two states' parabolas cross 0.50 eV up, which is the classical barrier to capture without light. Any error in HSE06's gap passes into these energies. This capture is at the level (0/−1), 2.40 eV above the valence-band top and 2.94 eV below the conduction-band bottom. That isn't among the levels above, since the state at a charge of 0 misses being stable by 0.25 eV where it comes nearest. In that state, with one unpaired electron and 58% of the atoms' spin on one N, it has 2 P at 1.60 Å, where O had 2 P at 1.57 Å, and lies 0.5 Å off the site. Stiff modes rule the phonons' mean energy, and far softer ones the atoms' motion, so that Huang–Rhys factor can't be trusted. The electron is taken from its band's edge, though by this method it first traps itself in this crystal, by 0.84 eV, which would lower the zero-phonon line by as much. In our tests in GaN, this method's emission peaks were 0.15 to 0.9 eV too low.", "N₂ and O₂ are taken as no richer than at 1000 K and 1 bar, and all else is at 0 K. With the Fermi level near enough to the valence-band top its energy may be below zero, and if so it would form until it had pushed the Fermi level back.", "The size correction reaches 1.6 eV, so the energy at a charge of +3 is less sure. By this method, the last hole at a charge of +3 is bound hardly more deeply, if at all, than one that traps itself in the perfect crystal, which gains 1.08 eV with its self-interaction avoided. So it may belong or pass to the host, and that charge may not be stable. Each charge's spin was chosen at a k-point that splits degenerate levels, and in PBEsol unless another came close there or a triplet was run as above, so a higher one may be the true one. Only the nearest neighbours are listed, so longer bonds may be left out. In such a compound of Nb, HSE06's gap may be too wide as well as too narrow, and the levels' depths err with it. The edges' error also passes into the formation energies of charged states, and of those with a shallow or localised carrier.", "At one or more charges, the potentials at the distant atoms, on which the correction for the supercell's size is aligned, disagree among themselves. So that correction is unusually uncertain there, and the values that it's likeliest to spoil aren't given.", "With two or more holes, this defect may have a lower structure than the search found, since the atoms around it can then bond or move in more ways than were tried. So the values that this is likeliest to change aren't given, and the others are for the structures that were found.", "The remaining notes are on the crystal's structure and ground state.", "The crystal's relaxation began in space group P1 with 42 atoms in the primitive cell, and ended within 0.03 Å of the higher symmetry of space group P2_1."]}, "run_times": {"this_property": ["Our DFT code, r²SCAN single point, 2 runs (42 atoms): 22 s (18 k-points) and 73 s (72 k-points) on 16 vCPUs (Intel Xeon).", "Our DFT code, HSE06 single point with band energies (42 atoms, 12 k-points, bands at 1 k-point): 7.6 min on 16 vCPUs (Intel Xeon).", "Our DFT code, r²SCAN single point with band energies (42 atoms, 45 k-points, bands at 4 k-points): 46 s on 16 vCPUs (Intel Xeon).", "Our DFT code, r²SCAN DFPT Γ-point phonons, permittivity and Born charges with their ground state (42 atoms, 18 k-points, further k-points of its own for the field's response): 4.5 min on 16 vCPUs (AMD EPYC).", "pydefect, finite-size charge corrections, 22 runs: 2 to 7 s each on 4 vCPUs, summing to 61 s.", "Our DFT code, r²SCAN relaxation of a supercell's atoms, to compare its spins, 2 runs (84 atoms, 1 k-point): 5.2 min (4 steps) and 22 min (spin-polarised, 14 steps) on 4 vCPUs (Intel Xeon).", "Our DFT code, r²SCAN single point, 6 runs (84 atoms, 1 k-point): from 23 s (charged cell) to 1.8 min (spin-polarised) on 4 vCPUs (Intel Xeon), summing to 6.6 min.", "Its runs, timed or not, include those on the perfect crystal, and any on an element, but not those behind its hull of competing phases."]}}